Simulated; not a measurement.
{"formula": "InAl7N8", "space_group": "Cm", "property": "point defect", "of": {"defect": "Mg on In's site"}, "method": {"name": "r²SCAN supercell at one k-point, searched from several starting structures in PBEsol, corrected for its size, and set against HSE06's band edges, with the energies of the states that are stable or nearly so from a larger supercell of 128 atoms", "program": "VASP 6.6.1, with our DFT code for the band edges and the permittivity, and pydefect 0.10.1 for the correction", "known_error": "Twenty-four acceptors' levels were 0.26 eV from measured ones on average, and mostly too deep, and localised holes were up to 0.8 eV too deep; formation energies were 0.5 eV off for Schottky and Frenkel pairs, nearly all in halides, and a like calculation of neutral oxygen vacancies was 0.8 eV off; those tests had no larger supercell, with which 21 acceptors' error fell from 0.22 to 0.16 eV."}, "notes": ["Charges from +1 to −1 were calculated, in a supercell of 64 atoms whose images lie 9.8 Å apart. There, at one mean-value k-point, away from Γ, VASP relaxed 14 defect structures with PBEsol, and then, with r²SCAN, the best at each charge that the defect held. A relaxation stops, often at its first step in the second functional, once it is predicted to gain under 4 meV more in the first or 8 meV in the second, and that gain is counted. One that runs out of steps may have up to 50 meV left. The size correction (after Kumagai and Oba) uses a static permittivity of 8.2 to 9.5 by axis.", "The remaining notes are on the crystal's structure and ground state.", "The gap in r²SCAN is typically 20 to 30% too narrow, by our tests."], "caution": "Some of these results are doubtful; see the notes after them.", "structure": {"cell": {"a": 10.17, "b": 6.314, "c": 7.463, "beta": 132.77}, "sites": [["In", "2a", 0, 0, 0], ["Al", "2a", 0.0872, 0, 0.6678], ["Al", "2a", 0.5007, 0, 0.0077], ["Al", "2a", 0.5767, 0, 0.6676], ["Al", "4b", 0.2497, 0.2528, 0.5039], ["Al", "4b", 0.3372, 0.2498, 0.1753], ["N", "2a", 0.2086, 0, 0.0022], ["N", "2a", 0.277, 0, 0.6696], ["N", "2a", 0.6919, 0, 0.0059], ["N", "2a", 0.7505, 0, 0.6437], ["N", "4b", 0.0273, 0.2674, 0.1858], ["N", "4b", 0.4389, 0.2528, 0.5055]], "relaxed_in": "r²SCAN", "starting_structure": "an ordered model of a disordered alloy, made by putting other elements into a structure from the Materials Project or the Crystallography Open Database and relaxing it with the learned potential PET-OMat"}, "values": {"host_band_gap_eV": 4.53, "stable_charges": [0, -1], "further_charges_may_be_stable": true, "transition_levels": [{"charges": "0/-1", "above_valence_band_eV": 0.96, "below_conduction_band_eV": 3.57, "kind": "hole localised at the defect"}], "formation_energy_with_fermi_level_at_valence_band_top_eV": {"0": 1.19, "-1": 2.15}, "formation_energy_with_fermi_level_in_mid_gap_eV": -0.11, "growth_for_these_energies": {"chemical_potentials_from_elements_at_0_K_eV": {"Mg": -1.4, "In": 0.0}, "in_equilibrium_with": ["the phases into which the crystal would decompose, in its place", "elemental In", "solid AlN from the Materials Project", "solid Mg₃N₂ from the Materials Project"]}, "unpaired_electrons": {"0": 1, "-1": 0}, "capture_of_a_carrier": {"charge_before": 0, "captures": "electron", "zero_phonon_line_eV": 3.57, "relaxation_energy_eV": 0.58, "mean_phonon_energy_meV": 74, "huang_rhys_factor": 7.8, "classical_barrier_to_nonradiative_capture_eV": 3.85, "emission_peak_if_radiative_eV": 2.99, "emission_width_at_300_K_eV": 0.52}}, "ground_state": {"method": "r²SCAN", "program": "our DFT code", "energy_above_hull_meV_per_atom": 46, "magnetic_order": "none"}, "notes_on_the_results": {"notes": ["Aligned by the mean electrostatic potential, HSE06's valence-band top lies 0.64 eV below r²SCAN's, and its conduction-band bottom 0.08 eV above r²SCAN's, whose gap is 3.81 eV with the supercell's settings. Unless it is said below, a deep level stays put while those edges move, so its depth changes by that edge's shift.", "With r²SCAN, VASP also relaxed the states that are stable or nearly so in a larger supercell, of 128 atoms whose images lie 12.0 Å apart, and corrected them likewise. That changed their energies by +0.05 eV at 0 with the hole trapped and −0.01 eV at −1. The results include those changes, while the structures, the relaxation that follows a capture and any other state's energy are the first cell's. Counting from the valence-band top, the first cell alone gave (0/−1) at 1.02 eV.", "At the level (0/−1) the hole is localised on a single N (one with 3 Al and 1 Mg neighbours). Its energy is taken from the orbital that it empties, in the distorted cell with that orbital filled, since r²SCAN would spread it out, and moves with the valence-band top from r²SCAN to HSE06. It isn't known whether the defect can turn positive, since no starting structure put a second hole into the first one's distortion.", "At a charge of −1, it has 4 N at 2.01 to 2.05 Å, where In had 4 N at 2.08 to 2.11 Å. At a charge of 0 the defect has the localised hole. 55% of its orbital is on one N, with 14% in all on two more N nearby. The first N's 3 bonds to Al, of 1.86 Å, lengthen by 0.06 Å, and its bond to Mg, of 2.01 Å, lengthens by 0.10 Å.", "By these energies the crystal can't form from N₂ at 1000 K and 1 bar (−1.03 eV for N), so, of the growths that its competing phases allow, the one that needs the least of that gas is taken, whether or not it is the best. These energies put the crystal 46 meV per atom above its competing phases of other formulas, so it is taken as level with them, which narrows the chemical potentials' range or fixes them.", "At a charge of 0 the defect can capture an electron from the conduction-band bottom, which frees 3.57 eV. The atoms then move, by 0.9 amu^½ Å in mass-weighted distance, and give 0.58 eV to phonons, so the emission peaks at 2.99 eV. Of that relaxation, 0.20 eV is the correction for the cell's size, mostly for the ions' polarisation beyond it. The motion and its forces are only those within the cell. By the forces that set off that motion, the phonons' mean energy is 74 meV, and so the Huang–Rhys factor is 7.8. That makes the band 0.49 eV wide at half its height in the cold, and 0.52 eV at 300 K. The two states' parabolas cross 3.9 eV up, which is the classical barrier to capture without light. Any error in HSE06's gap passes into these energies. Stiff modes rule the phonons' mean energy, so the Huang–Rhys factor is a lower bound. In our tests in GaN, this method's emission peaks were 0.15 to 0.9 eV too low.", "With the Fermi level at the valence-band top, the formation energy is 2.66 eV at a charge of +1. By these runs that charge is never stable, and in a larger cell the defect may not keep it.", "With the Fermi level less than 2.38 eV below the conduction-band bottom its energy is below zero, so it would form until it had pushed the Fermi level back.", "Only the nearest neighbours are listed, so longer bonds may be left out. HSE06 often makes so wide a gap too narrow, by a few tenths of an eV or, in the widest, by over 2 eV, so levels may lie further from one edge or both than is given, and one just inside the true gap may be missed. The edges' error also passes into the formation energies of charged states, and of those with a shallow or localised carrier."]}, "run_times": {"this_property": ["Our DFT code, r²SCAN single point (16 atoms, 63 k-points): 10 s on 4 vCPUs (AMD EPYC).", "Our DFT code, HSE06 single point (16 atoms, 32 k-points): 27 s on 16 vCPUs (AMD EPYC).", "Our DFT code, r²SCAN single point with band energies (16 atoms, 108 k-points, bands at 4 k-points): 10 s on 4 vCPUs (AMD EPYC).", "Our DFT code, r²SCAN DFPT Γ-point phonons, permittivity and Born charges with their ground state (16 atoms, 63 k-points, 63-point k-mesh for the density and further k-points of its own for the field's response): 34 s on 16 vCPUs (Intel Xeon).", "pydefect, finite-size charge corrections, 18 runs: 2 to 4 s each on 4 vCPUs (AMD EPYC), summing to 46 s.", "Its runs, timed or not, include those on the perfect crystal, and any on an element, but not those behind its hull of competing phases."]}}